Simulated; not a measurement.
{"formula": "RbTlMgBr6", "space_group": "P312", "property": "Bader charges", "method": {"name": "r²SCAN+rVV10, with Bader's analysis of the density", "program": "our DFT code", "known_error": "In our tests on over 100 crystals, our DFT code's and VASP's mean charges of an element differed by 0.01 e in the median, and by about 0.3 e at most, in perchlorates, where our DFT code's match a calculation with all the electrons."}, "notes": ["A Bader charge is not an oxidation state: in a salt it's usually smaller, and in an alloy it also counts how the atoms share the space.", "Our own script averages the atoms' charges, and gives any maximum of the density on a bond between two like atoms of a non-metal or metalloid to those atoms.", "The values leave out spin–orbit coupling.", "The remaining notes are on the crystal's structure and ground state.", "The gap of a halide in r²SCAN+rVV10 is typically 25 to 35% too narrow, by our tests.", "With spin–orbit coupling a gap in r²SCAN+rVV10 is usually too narrow, so it needn't be nearer the real one than the gap without."], "structure": {"cell": {"a": 6.996, "c": 7.454}, "sites": [["Rb", "1a", 0, 0, 0], ["Tl", "1d", "1/3", "2/3", 0.5], ["Mg", "1f", "2/3", "1/3", 0.5], ["Br", "6l", 0.3755, 0.01, 0.2886]], "relaxed_in": "r²SCAN+rVV10", "starting_structure": "a calculated one from the Alexandria database"}, "values": {"mean_charges_e": {"Rb": 0.86, "Tl": 1.18, "Mg": 1.71, "Br": -0.63}, "mean_basin_volumes_Å3": {"Rb": 29.6, "Tl": 19.5, "Mg": 5.9, "Br": 40.7}}, "ground_state": {"method": "r²SCAN+rVV10", "program": "our DFT code", "energy_above_hull_meV_per_atom": 29, "magnetic_order": "none"}, "notes_on_the_results": {"notes": ["The basins leave out 5% of the cell, where the density is under 0.001 electrons per bohr³."]}, "run_times": {"this_property": ["Our DFT code, r²SCAN+rVV10 single point with Bader charges (9 atoms, 150 k-points): 37 s on 4 vCPUs (Intel Xeon)."]}}